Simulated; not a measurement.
{"formula": "HgSO4·3H2O", "space_group": "Cc", "property": "refractive index and optical absorption", "method": {"name": "r²SCAN+rVV10 by independent particles, moved to HSE06's gap, without excitons, local fields, phonons or spin–orbit coupling", "program": "dft", "known_error": "In our tests on 54 crystals with direct gaps over 1.2 eV, it missed the refractive index measured below the gap by 3% on average, while Abbe numbers were about a quarter too high, and absorption near the edge was often only half the measured."}, "notes": ["If p, d or f levels of Hg form a band edge, spin–orbit coupling mixes them, which can brighten a weak or forbidden transition, though not one that parity forbids, and can shrink the spread between polarisations.", "The remaining notes are on the crystal's structure and ground state.", "The gap in r²SCAN+rVV10 is typically 20 to 30% too narrow, by our tests."], "structure": {"cell": {"a": 5.803, "b": 13.212, "c": 7.695, "beta": 92.92}, "sites": [["Hg", "4a", 0, 0.1227, 0], ["H", "4a", 0.0495, 0.3321, 0.5304], ["H", "4a", 0.1088, 0.1096, 0.3664], ["H", "4a", 0.1674, 0.3037, 0.7158], ["H", "4a", 0.2475, 0.1982, 0.2836], ["H", "4a", 0.3943, 0.0788, 0.7879], ["H", "4a", 0.4151, 0.0209, 0.9692], ["S", "4a", 0.2334, 0.3764, 0.0706], ["O", "4a", 0.0255, 0.4376, 0.1003], ["O", "4a", 0.1841, 0.2965, 0.9398], ["O", "4a", 0.1824, 0.2979, 0.5892], ["O", "4a", 0.2064, 0.1266, 0.2698], ["O", "4a", 0.3093, 0.3268, 0.2374], ["O", "4a", 0.3589, 0.0846, 0.912], ["O", "4a", 0.4201, 0.4428, 0.0096]], "relaxed_in": "r²SCAN+rVV10", "starting_structure": "a guess, made by putting other elements into another crystal's structure, and relaxing or resizing it with learned potentials"}, "values": {"refractive_index_at_long_wavelengths": 1.63, "electronic_permittivity": 2.66, "refractive_index_at_589_nm": 1.65, "refractive_index_at_589_nm_by_polarisation": {"at 18° from a": 1.64, "along b": 1.65, "at 21° from c": 1.66}, "birefringence_at_long_wavelengths": 0.015, "birefringence_at_589_nm": 0.016, "abbe_number": 51, "onset_of_direct_absorption_at_1_per_μm_eV": 5.07, "onset_above_band_gap_eV": 0.61, "onset_of_direct_absorption_at_10_per_μm_eV": 5.73, "direct_absorption_at_589_nm_per_μm": 0, "efficiency_of_an_ideal_solar_cell_0.5_μm_thick_by_direct_absorption_percent": 0.0}, "ground_state": {"method": "r²SCAN+rVV10", "program": "dft", "energy_above_hull_meV_per_atom": 5, "magnetic_order": "none"}, "notes_on_the_results": {"notes": ["Every transition is moved up by 1.31 eV, which makes the least direct gap 4.64 eV, as in HSE06. The band gap in HSE06 is 4.46 eV, and without phonons nothing is absorbed between the two.", "The transition across r²SCAN+rVV10's least direct gap, at Γ, is weak: its Kane energy 2|p|²/m is 0.04 eV, as a mean over polarisations. That is summed over the 2 transitions within about 0.03 eV of the lowest. The first transition at that point whose mean Kane energy is 1 eV or more lies 1.68 eV higher.", "Direct absorption that is under 1 per μm, but can still matter in a thick piece, begins at the least direct gap of 4.64 eV.", "Some polarisation reaches 1 per μm at 5.04 eV, and at 5.15 eV all of them do, a spread of 0.12 eV. The first polarisation lies along b and the last at 43° from a, 90° apart.", "Up to 12 eV, the mean ε₂, smoothed by 0.1 eV, has peaks of 0.93 at 6.4 eV, 1.6 at 7.4 eV and 2.5 at 11.2 eV.", "The onsets share the error of HSE06's gap. In our tests on crystals other than halides to which it gave 4 to 6 eV, HSE06 missed 14 measured band gaps by 0.4 eV on average, nearly always too narrow, and 28 edges of absorption by as much, either way."]}, "run_times": {"this_property": ["HSE06 single point with band energies (30 atoms, 24 k-points, bands at 3 k-points): 27 s on 16 vCPUs (Intel Xeon).", "r²SCAN+rVV10 single point with independent-particle optics (30 atoms, 60 k-points, 30-point k-mesh for the optics, 147 bands, k·p interpolation between the k-points): 50 s on 16 vCPUs (Intel Xeon).", "r²SCAN+rVV10 single point with independent-particle optics (30 atoms, 60 k-points, 1 k-point for the optics, 43 empty bands): 19 s on 16 vCPUs (Intel Xeon).", "Together these used 26 vCPU-minutes."]}}